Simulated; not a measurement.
{"formula": "Mg3RhIn2", "space_group": "Cmmm", "property": "plasma frequency and Fermi velocity", "method": {"name": "r²SCAN", "program": "The DFT code and BoltzTraP2 26.3.1", "known_error": "In our tests on 28 metals, its plasma frequencies missed the measured ones by 13% in the median and were mostly too high, most of all in the magnets Fe and FeSn, at 1.7 and 2.6 times the measured."}, "notes": ["BoltzTraP2 interpolated the bands from 2568 irreducible k-points. The sums over the Fermi surface are at 300 K, without spin–orbit coupling. The plasma frequency is Drude's, unscreened. All electrons are taken to have one mean free path λ, which isn't calculated. Correlations that make electrons heavier are left out."], "values": {"plasma_frequency_eV": 5.78, "rms_fermi_velocity_1e5_m_per_s": 8.33, "resistivity_times_mean_free_path_1e-16_ohm_m2": 13.7, "lowest_plasma_frequency_eV": 5.38, "highest_plasma_frequency_eV": 5.99, "resistivity_times_mean_free_path_along_best_axis_1e-16_ohm_m2": 13.1, "resistivity_times_mean_free_path_along_worst_axis_1e-16_ohm_m2": 14.3}, "structure": {"cell": {"a": 4.343, "b": 13.082, "c": 8.285}, "sites": [["Mg", "4k", 0, 0, 0.237], ["Mg", "8n", 0, 0.3224, 0.2012], ["Rh", "4i", 0, 0.1527, 0], ["In", "2b", 0.5, 0, 0], ["In", "2c", 0.5, 0, 0.5], ["In", "4j", 0, 0.1691, 0.5]], "relaxed_in": "r²SCAN", "starting_structure": "a calculated one from the Alexandria database"}, "ground_state": {"method": "r²SCAN", "program": "dft", "energy_above_hull_meV_per_atom": 56, "magnetic_order": "none"}, "notes_on_the_results": {"notes": ["The plasma frequency is 5.99 eV along b, 5.96 along a and 5.38 along c, with a root mean square of 5.78. On their own k-mesh, these sums have 0.36 states per eV and atom at the Fermi level.", "The resistivity times λ is 13.1 × 10⁻¹⁶ Ω m² along b, 13.8 along a and 14.3 along c, with a harmonic mean of 13.7.", "The remaining notes are on the crystal's structure and ground state.", "The crystal's relaxation began in space group P2/m with 12 atoms in the primitive cell, and ended within 0.03 Å of the higher symmetry of space group Cmmm."]}, "run_times": {"this_property": ["r²SCAN single point with band energies, 10 runs (12 atoms, 225 k-points): from 10 s (bands at 68 k-points) to 42 s (bands at 1,284 k-points) on 16 vCPUs (AMD EPYC), summing to 3.9 min.", "BoltzTraP2, band interpolation and Boltzmann transport, 5 runs (12 atoms): from 6 s (6 bands, 68 irreducible k-points) to 41 s (7 bands, 2,568 irreducible k-points) on 4 vCPUs (AMD EPYC), summing to 86 s.", "Together these used 67 vCPU-minutes."]}}